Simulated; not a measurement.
{"formula": "Ta12MoO33", "space_group": "C2", "property": "surface energy and band edges", "of": {"face": "(1 1 0)", "terminations": ["half a plane of O, with O at 0.14 Å and TaO at 0.33 Å beneath it as cut", "half a plane of O, with 2 O at 0.28 Å and O at 0.46 Å beneath it as cut"]}, "method": {"name": "r²SCAN on a slab", "program": "dft"}, "notes": ["The cut leaves half of one plane on each side, and a face that ends in a whole plane can have very different values.", "The cut breaks 7.7 Ta–O (1.92 to 2.17 Å) bonds per nm², for the two new faces together.", "The slab's two sides differ, so its energy and stress are their means, and any pair of numbers is in the order of the terminations.", "The slab is bare and stoichiometric. A learned potential (PET-OMat) chose its cut.", "The values leave out spin–orbit coupling.", "The remaining notes are on the crystal's structure and ground state.", "The gap in r²SCAN is typically 20 to 30% too narrow, by our tests."], "caution": "Some of these results are doubtful; see the notes after them.", "structure": {"cell": {"a": 22.381, "b": 3.821, "c": 17.799, "beta": 123.43}, "sites": [["Ta", "4c", 0.035, 0.0015, 0.2862], ["Ta", "4c", 0.0831, 0, 0.6192], ["Ta", "4c", 0.1305, 0.504, 0.2322], ["Ta", "4c", 0.1337, 0.9953, 0.955], ["Ta", "4c", 0.2016, 0.0007, 0.5263], ["Ta", "4c", 0.2474, 0.4982, 0.1372], ["Mo", "2a", 0, 0.2481, 0], ["O", "2b", 0, -0.0002, 0.5], ["O", "4c", 0.0241, 0.0008, 0.6738], ["O", "4c", 0.0337, 0.5005, 0.0982], ["O", "4c", 0.049, -0.0001, 0.8442], ["O", "4c", 0.0504, 0.5015, 0.2696], ["O", "4c", 0.0719, 0.999, 0.0135], ["O", "4c", 0.0898, 0.5, 0.6311], ["O", "4c", 0.1058, 0.002, 0.2307], ["O", "4c", 0.1225, 0.0011, 0.4029], ["O", "4c", 0.1472, 0.0004, 0.5739], ["O", "4c", 0.1492, 0.4976, 0.9905], ["O", "4c", 0.1751, -0.0009, 0.7498], ["O", "4c", 0.1786, 0.4992, 0.1748], ["O", "4c", 0.1969, -0.0015, 0.9183], ["O", "4c", 0.2074, 0.501, 0.3491], ["O", "4c", 0.2218, 0.5008, 0.5189], ["O", "4c", 0.2233, -0.0019, 0.1013]], "relaxed_in": "r²SCAN", "starting_structure": "a calculated one from the Materials Project", "slab": {"atoms": 230, "thickness_A": 18.7, "surface_cell": {"a": 11.35, "b": 15.04, "gamma": 96.4}}}, "values": {"mean_surface_energy_J_per_m2": null, "ionisation_energy_eV": null, "electron_affinity_eV": null}, "ground_state": {"method": "r²SCAN", "program": "dft", "energy_above_hull_meV_per_atom": 0, "magnetic_order": "none"}, "notes_on_the_results": {"notes": ["As cut, the slab has an electric field inside, from a polar cut or from charge that passes between its sides, and it wasn't relaxed. Another termination of this face needn't have one. Such a field tilts a slab's levels, and makes its energy depend on its thickness. So its figures are unreliable, and none is given as a value."], "on_the_method": {"known_error": "None applies, since it gives no value."}}, "run_times": {"this_property": ["The learned potential PET-OMat, first guess at the structure, which DFT may not use (46 atoms): 11 s on 4 vCPUs (Intel Xeon).", "The learned potential PET-OMat, screening and relaxations of candidate slabs, 8 runs: from 11 s (at most 128 atoms) to 13 min (at most 200 atoms, 7 faces) on 16 vCPUs, summing to 48 min.", "r²SCAN relaxation in a fixed cell (92 atoms, 5 k-points, cell with vacuum, 11 steps): 65 s on 16 vCPUs (AMD EPYC).", "r²SCAN single point, 3 runs: from 58 s (46 atoms, 28 k-points) to 3.3 min (92 atoms, 12 k-points, cell with vacuum) on 4 vCPUs, summing to 6.3 min.", "r²SCAN single point (46 atoms, 360 k-points): 11 s on one H100 GPU.", "r²SCAN single point (46 atoms, 390 k-points): 5.5 min on 16 vCPUs (AMD EPYC).", "r²SCAN relaxation in a fixed cell (138 atoms, 5 k-points, cell with vacuum, 11 steps): 2.4 min on 16 vCPUs (AMD EPYC).", "r²SCAN single point, 17 runs: from 19 s (46 atoms, 24 k-points) to 19 min (184 atoms, 30 k-points, cell with vacuum) on 16 vCPUs, summing to 68 min.", "r²SCAN single point, 2 runs (230 atoms, 20 k-points, cell with vacuum): 8.4 to 10 min each on 32 vCPUs (AMD EPYC).", "r²SCAN single point with band energies, 3 runs: from 15 s (46 atoms, 24 k-points, bands at 1 k-point) to 4.5 min (138 atoms, 12 k-points, bands at 15 k-points, cell with vacuum) on 16 vCPUs, summing to 5.2 min.", "HSE06 single point with band energies (46 atoms, 24 k-points, bands at 2 k-points): 83 s on 32 vCPUs (AMD EPYC).", "HSE06 single point (92 atoms, 4 k-points, cell with vacuum): 3.4 min on 16 vCPUs (AMD EPYC).", "Together these used 47 vCPU-hours and 11 s of an H100.", "These runs were for 7 cuts of its faces together."]}}